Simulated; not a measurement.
{"formula": "Zr2ON2", "space_group": "Cm", "property": "band gap", "method": {"name": "HSE06, without phonons or spin–orbit coupling, but for the values that name the coupling", "program": "dft", "known_error": "In our tests on 150 semiconductors to which it gave 1 to 4 eV, HSE06 missed the measured gap by 0.3 eV on average, and was up to about 1 eV too narrow in ionic ones."}, "notes": ["Coordinates of k are in the reciprocal axes of the conventional cell."], "structure": {"cell": {"a": 13.577, "b": 3.317, "c": 12.714, "beta": 122.11}, "sites": [["Zr", "2a", 0, 0, 0], ["Zr", "2a", 0.0042, 0, 0.5149], ["Zr", "2a", 0.2379, 0, 0.2561], ["Zr", "2a", 0.2584, 0, 0.7978], ["Zr", "2a", 0.4944, 0, 0.7428], ["Zr", "2a", 0.5105, 0, 0.2874], ["Zr", "2a", 0.7401, 0, 0.5386], ["Zr", "2a", 0.7506, 0, 0.0359], ["O", "2a", 0.0219, 0, 0.1835], ["O", "2a", 0.1311, 0, 0.8794], ["O", "2a", 0.2993, 0, 0.6575], ["O", "2a", 0.7224, 0, 0.3628], ["N", "2a", 0.107, 0, 0.4318], ["N", "2a", 0.3291, 0, 0.1483], ["N", "2a", 0.4193, 0, 0.3919], ["N", "2a", 0.4541, 0, 0.8825], ["N", "2a", 0.6262, 0, 0.6589], ["N", "2a", 0.6481, 0, 0.1181], ["N", "2a", 0.8193, 0, 0.9205], ["N", "2a", 0.9265, 0, 0.6248]], "relaxed_in": "r²SCAN", "starting_structure": "a calculated one from the Alexandria database"}, "values": {"band_gap_eV": 2.68, "gap_type": "indirect", "valence_top_at": "zone-boundary point k = (0, 0, 0.5)", "conduction_bottom_at": "zone-boundary point k = (1, 0, 0)", "least_direct_gap_eV": 2.97, "least_direct_gap_at": "zone-boundary point k = (1, 0, 0)", "band_gap_with_spin_orbit_eV": 2.68}, "ground_state": {"method": "r²SCAN", "program": "dft", "energy_above_hull_meV_per_atom": 71, "band_gap_eV": 1.98, "magnetic_order": "none"}, "notes_on_the_results": {"notes": ["Spin–orbit coupling doesn't change the gap in r²SCAN on this structure, and so is taken not to change HSE06's.", "The remaining notes are on the crystal's structure and ground state.", "The crystal lies 71 meV per atom above another structure of this formula, one from the Materials Project in space group P1."]}, "run_times": {"this_property": ["HSE06 single point with band energies (20 atoms, 48 k-points, bands at 4 k-points): 56 s on 16 vCPUs (Intel Xeon).", "r²SCAN+SOC single point with band energies (20 atoms, 48 k-points, with a search for the band edges over many further k-points): 2.3 min on 16 vCPUs (Intel Xeon).", "Together these used 52 vCPU-minutes.", "Of these, the runs added for a study of the band edges with spin–orbit coupling (methods run: r²SCAN+SOC) used 37 vCPU-minutes.", "A calculation may also rest on runs that weren't added for it."]}}